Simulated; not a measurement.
{"formula": "Tb2Ti2O5S2", "space_group": "I4/mmm", "property": "refractive index and optical absorption", "method": {"name": "r²SCAN by independent particles, moved to HSE06's gap, without excitons, local fields, phonons or spin–orbit coupling", "program": "our DFT code"}, "notes": ["The 4f electrons of Tb are held in the core, so every transition from or to them is missing, and the real crystal can absorb light below these onsets.", "The onsets share the error of HSE06's gap. In our tests on six semiconductors with 4f electrons in the core, HSE06's gap was narrower than the measured one, mostly an edge of absorption, by 0.35 eV on average and by up to 0.6.", "The remaining notes are on the crystal's structure and ground state.", "Tb is calculated as trivalent, with its 4f electrons held in the core, so their moment and levels are left out. Its PAW file is pslibrary's, regenerated with an added f projector that was set by agreement with VASP."], "caution": "Some of these results are doubtful; see the notes after them.", "values": {"refractive_index_at_long_wavelengths": 2.38, "electronic_permittivity": 5.68, "refractive_index_at_589_nm": 2.51, "refractive_index_at_589_nm_by_polarisation": {"across c": 2.49, "along c": 2.55}, "birefringence_at_long_wavelengths": 0.041, "birefringence_at_589_nm": 0.059, "abbe_number": null, "onset_of_direct_absorption_at_1_per_μm_eV": 2.77, "onset_above_band_gap_eV": 0.88, "onset_of_direct_absorption_at_10_per_μm_eV": 3.62, "direct_absorption_at_589_nm_per_μm": 0.035, "efficiency_of_an_ideal_solar_cell_0.5_μm_thick_by_direct_absorption_percent": 5.9}, "structure": {"cell": {"a": 3.778, "c": 22.951}, "sites": [["Tb", "4e", 0, 0, 0.3339], ["Ti", "4e", 0, 0, 0.0783], ["O", "2a", 0, 0, 0], ["O", "8g", 0, 0.5, 0.099], ["S", "4e", 0, 0, 0.2046]], "relaxed_in": "r²SCAN", "starting_structure": "a measured one from the Crystallography Open Database"}, "ground_state": {"method": "r²SCAN", "program": "our DFT code", "energy_above_hull_meV_per_atom": 0, "magnetic_order_without_4f_moments": "none"}, "notes_on_the_results": {"notes": ["Every transition is moved up by 0.82 eV, which makes the least direct gap 1.89 eV, as in HSE06. That is also its band gap.", "The transition across r²SCAN's least direct gap, at Γ, is forbidden or nearly so: its Kane energy 2|p|²/m is under 0.01 eV. The first transition at that point whose mean Kane energy is 1 eV or more lies 2.19 eV higher.", "Direct absorption that is under 1 per μm, but can still matter in a thick piece, begins at the least direct gap of 1.89 eV.", "The polarisations' onsets lie close together: their spread, from where one reaches 1 per μm to where all do, is 0.03 eV.", "Up to 9 eV, the mean ε₂, smoothed, has peaks of 7.7 at 6.2 eV and 7.8 at 7.6 eV.", "Light of 589 nm lies above the direct gap, so the index there is the real part of a complex one, which we haven't tested and which can change fast with the wavelength. The mean index rises by 0.1127 from 656 to 486 nm, for an Abbe number of 13.4, which doesn't count, since the crystal absorbs at or near those wavelengths.", "Sunlight (AM1.5G) offers 17.1 mA/cm² above the band gap of 1.89 eV, of which a film 500 nm thick on a mirror, with no reflection at its front, absorbs 4.1. With only the radiative loss of a perfect absorber with that gap, a film's efficiency would be 5.9%.", "The remaining notes are on the crystal's structure and ground state.", "At its size, the gap in r²SCAN is typically 20 to 40% too narrow, by our tests, and can be under half the real one."], "on_the_method": {"known_error": "We have no test with 4f electrons held in the core, and in our tests on 54 other crystals with direct gaps over 1.2 eV, it missed the refractive index measured below the gap by 3% on average."}}, "run_times": {"this_property": ["Our DFT code, HSE06 single point with band energies (11 atoms, 147 k-points, bands at 1 k-point): 69 s on 16 vCPUs (AMD EPYC).", "Our DFT code, r²SCAN single point with independent-particle optics, 2 runs (11 atoms, 128 k-points): 8 s (1 k-point for the optics, 35 empty bands) and 98 s (55 empty bands) on 4 vCPUs (AMD EPYC).", "Together these used 25 vCPU-minutes."]}}